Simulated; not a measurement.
{"formula": "KCa12Si4O18(SO4)2F", "space_group": "R-3m", "property": "infrared spectrum", "method": {"name": "r²SCAN, from the harmonic vibrations at Γ and the Born charges", "program": "dft", "known_error": "In our tests of r²SCAN on 200 measured infrared and Raman lines of 41 crystals, half of the frequencies were within 1.6% and nine in ten within 7%, soft ones worst, but no intensity was compared with a measurement."}, "notes": ["By symmetry, the optical modes are 17A1g + 22Eg, seen in Raman spectra alone; 18A2u + 23Eu, seen in infrared spectra alone; and 5A1u + 5A2g, seen in neither.", "Only a few kinds of bond are examined in naming a mode's motion, so it may also stretch others.", "The lines are at their harmonic, transverse frequencies. Stability away from Γ wasn't calculated. Intensities are areas, averaged over directions and for a mole of the formula as it's written. A relative one has the largest as 100, and is null where symmetry forbids the line. Brackets give the direction of the field that is absorbed. Only the main shares of the kinetic energy are given.", "The remaining notes are on the crystal's structure and ground state.", "The gap in r²SCAN is typically 20 to 30% too narrow, by our tests."], "structure": {"cell": {"a": 7.178, "c": 40.998}, "sites": [["K", "3a", 0, 0, 0], ["Ca", "18h", 0.1544, 0.8456, 0.5337], ["Ca", "18h", 0.1575, 0.8425, 0.3982], ["Si", "6c", 0, 0, 0.0828], ["Si", "6c", 0, 0, 0.2041], ["S", "6c", 0, 0, 0.3233], ["O", "6c", 0, 0, 0.1232], ["O", "6c", 0, 0, 0.2446], ["O", "6c", 0, 0, 0.3597], ["O", "6c", 0, 0, 0.4318], ["O", "18h", 0.1119, 0.8881, 0.6891], ["O", "18h", 0.1256, 0.8744, 0.1921], ["O", "18h", 0.1263, 0.8737, 0.0727], ["F", "3b", 0, 0, 0.5]], "relaxed_in": "r²SCAN", "starting_structure": "a measured one from the Crystallography Open Database"}, "values": {"infrared_active_lines": 41, "strongest_line_cm-1": 951, "its_intensity_km_per_mol": 4060, "total_intensity_km_per_mol": 27594, "highest_polar_longitudinal_frequency_cm-1": 1169, "lines": [{"frequency_cm-1": 74, "symmetry": "A2g", "relative_intensity": null, "raman_active": false, "kinetic_energy": "O 58%, Ca 42%"}, {"frequency_cm-1": 76, "symmetry": "A2g", "relative_intensity": null, "raman_active": false, "kinetic_energy": "O 84%, Ca 16%", "motion": "turns SO₄ groups"}, {"frequency_cm-1": 79, "symmetry": "Eg", "relative_intensity": null, "raman_active": true, "kinetic_energy": "Ca 57%, O 34%"}, {"frequency_cm-1": 86, "symmetry": "Eu (⊥ c)", "relative_intensity": 1, "raman_active": false, "kinetic_energy": "K 70%"}, {"frequency_cm-1": 90, "symmetry": "A2u (∥ c)", "relative_intensity": 4, "raman_active": false, "kinetic_energy": "K 95%"}, {"frequency_cm-1": 97, "symmetry": "Eg", "relative_intensity": null, "raman_active": true, "kinetic_energy": "O 48%, Ca 42%"}, {"frequency_cm-1": 106, "symmetry": "Eu (⊥ c)", "relative_intensity": 2, "raman_active": false, "kinetic_energy": "Ca 35%, O 34%, K 21%"}, {"frequency_cm-1": 124, "symmetry": "A1u", "relative_intensity": null, "raman_active": false, "kinetic_energy": "Ca 66%, O 34%"}, {"frequency_cm-1": 130, "symmetry": "Eu (⊥ c)", "relative_intensity": 2, "raman_active": false, "kinetic_energy": "Ca 52%, O 34%"}, {"frequency_cm-1": 131, "symmetry": "Eg", "relative_intensity": null, "raman_active": true, "kinetic_energy": "O 45%, Ca 38%, S 16%"}, {"frequency_cm-1": 132, "symmetry": "A1g", "relative_intensity": null, "raman_active": true, "kinetic_energy": "O 47%, Ca 33%, Si 17%", "motion": "shifts SiO₄ groups"}, {"frequency_cm-1": 138, "symmetry": "A1u", "relative_intensity": null, "raman_active": false, "kinetic_energy": "O 100%", "motion": "turns SO₄ groups"}, {"frequency_cm-1": 152, "symmetry": "A2g", "relative_intensity": null, "raman_active": false, "kinetic_energy": "Ca 64%, O 36%"}, {"frequency_cm-1": 160, "symmetry": "Eu (⊥ c)", "relative_intensity": 1, "raman_active": false, "kinetic_energy": "O 47%, Ca 45%"}, {"frequency_cm-1": 161, "symmetry": "A2u (∥ c)", "relative_intensity": 1, "raman_active": false, "kinetic_energy": "O 46%, Ca 30%"}, {"frequency_cm-1": 163, "symmetry": "A1g", "relative_intensity": null, "raman_active": true, "kinetic_energy": "O 68%, Si 22%", "motion": "shifts SiO₄ groups"}, {"frequency_cm-1": 164, "symmetry": "Eg", "relative_intensity": null, "raman_active": true, "kinetic_energy": "Ca 54%, O 35%"}, {"frequency_cm-1": 176, "symmetry": "Eg", "relative_intensity": null, "raman_active": true, "kinetic_energy": "Ca 61%, O 32%"}, {"frequency_cm-1": 176, "symmetry": "A2u (∥ c)", "relative_intensity": 0, "raman_active": false, "kinetic_energy": "O 64%, Si 28%", "motion": "shifts SiO₄ groups"}, {"frequency_cm-1": 176, "symmetry": "Eu (⊥ c)", "relative_intensity": 1, "raman_active": false, "kinetic_energy": "O 50%, Ca 38%"}, {"frequency_cm-1": 182, "symmetry": "Eu (⊥ c)", "relative_intensity": 0, "raman_active": false, "kinetic_energy": "O 64%, Ca 35%", "motion": "turns SO₄ groups"}, {"frequency_cm-1": 185, "symmetry": "A1u", "relative_intensity": null, "raman_active": false, "kinetic_energy": "Ca 68%, O 32%"}, {"frequency_cm-1": 185, "symmetry": "A2u (∥ c)", "relative_intensity": 53, "raman_active": false, "kinetic_energy": "Ca 50%, O 37%"}, {"frequency_cm-1": 186, "symmetry": "A1g", "relative_intensity": null, "raman_active": true, "kinetic_energy": "O 63%, S 21%", "motion": "shifts SO₄ groups"}, {"frequency_cm-1": 187, "symmetry": "Eg", "relative_intensity": null, "raman_active": true, "kinetic_energy": "O 82%", "motion": "turns SO₄ groups"}, {"frequency_cm-1": 207, "symmetry": "Eg", "relative_intensity": null, "raman_active": true, "kinetic_energy": "O 42%, Ca 39%, Si 19%"}, {"frequency_cm-1": 212, "symmetry": "Eu (⊥ c)", "relative_intensity": 3, "raman_active": false, "kinetic_energy": "O 49%, Ca 37%"}, {"frequency_cm-1": 220, "symmetry": "Eg", "relative_intensity": null, "raman_active": true, "kinetic_energy": "Ca 67%, O 27%"}, {"frequency_cm-1": 221, "symmetry": "Eu (⊥ c)", "relative_intensity": 28, "raman_active": false, "kinetic_energy": "Ca 77%, O 17%"}, {"frequency_cm-1": 231, "symmetry": "Eg", "relative_intensity": null, "raman_active": true, "kinetic_energy": "O 61%, Ca 38%", "motion": "turns SiO₄ groups"}, {"frequency_cm-1": 238, "symmetry": "Eu (⊥ c)", "relative_intensity": 4, "raman_active": false, "kinetic_energy": "O 55%, Ca 42%"}, {"frequency_cm-1": 239, "symmetry": "A1g", "relative_intensity": null, "raman_active": true, "kinetic_energy": "Ca 76%"}, {"frequency_cm-1": 258, "symmetry": "A1g", "relative_intensity": null, "raman_active": true, "kinetic_energy": "Ca 72%, O 19%"}, {"frequency_cm-1": 261, "symmetry": "A2u (∥ c)", "relative_intensity": 4, "raman_active": false, "kinetic_energy": "Ca 48%, O 20%, F 19%"}, {"frequency_cm-1": 262, "symmetry": "Eg", "relative_intensity": null, "raman_active": true, "kinetic_energy": "Ca 63%, O 36%"}, {"frequency_cm-1": 264, "symmetry": "Eu (⊥ c)", "relative_intensity": 6, "raman_active": false, "kinetic_energy": "Ca 63%, O 33%"}, {"frequency_cm-1": 269, "symmetry": "A2g", "relative_intensity": null, "raman_active": false, "kinetic_energy": "O 67%, Ca 33%", "motion": "turns SiO₄ groups"}, {"frequency_cm-1": 270, "symmetry": "A1u", "relative_intensity": null, "raman_active": false, "kinetic_energy": "O 68%, Ca 32%", "motion": "turns SiO₄ groups"}, {"frequency_cm-1": 276, "symmetry": "A2g", "relative_intensity": null, "raman_active": false, "kinetic_energy": "O 56%, Ca 44%", "motion": "turns SiO₄ groups"}, {"frequency_cm-1": 289, "symmetry": "A1u", "relative_intensity": null, "raman_active": false, "kinetic_energy": "O 67%, Ca 33%", "motion": "turns SiO₄ groups"}, {"frequency_cm-1": 296, "symmetry": "A2u (∥ c)", "relative_intensity": 0, "raman_active": false, "kinetic_energy": "Ca 80%"}, {"frequency_cm-1": 301, "symmetry": "Eg", "relative_intensity": null, "raman_active": true, "kinetic_energy": "Ca 61%, O 34%"}, {"frequency_cm-1": 308, "symmetry": "Eu (⊥ c)", "relative_intensity": 68, "raman_active": false, "kinetic_energy": "O 46%, Ca 38%"}, {"frequency_cm-1": 314, "symmetry": "A1g", "relative_intensity": null, "raman_active": true, "kinetic_energy": "Ca 94%"}, {"frequency_cm-1": 316, "symmetry": "Eg", "relative_intensity": null, "raman_active": true, "kinetic_energy": "O 50%, Ca 39%"}, {"frequency_cm-1": 318, "symmetry": "Eu (⊥ c)", "relative_intensity": 0, "raman_active": false, "kinetic_energy": "Ca 43%, O 33%, F 20%"}, {"frequency_cm-1": 334, "symmetry": "Eu (⊥ c)", "relative_intensity": 5, "raman_active": false, "kinetic_energy": "F 59%, O 24%, Ca 15%"}, {"frequency_cm-1": 343, "symmetry": "A2u (∥ c)", "relative_intensity": 12, "raman_active": false, "kinetic_energy": "Ca 74%"}, {"frequency_cm-1": 355, "symmetry": "A2u (∥ c)", "relative_intensity": 9, "raman_active": false, "kinetic_energy": "Ca 59%, O 21%, F 15%"}, {"frequency_cm-1": 360, "symmetry": "A1g", "relative_intensity": null, "raman_active": true, "kinetic_energy": "Ca 72%, O 28%"}, {"frequency_cm-1": 365, "symmetry": "Eu (⊥ c)", "relative_intensity": 37, "raman_active": false, "kinetic_energy": "O 93%"}, {"frequency_cm-1": 369, "symmetry": "Eg", "relative_intensity": null, "raman_active": true, "kinetic_energy": "O 94%"}, {"frequency_cm-1": 399, "symmetry": "Eu (⊥ c)", "relative_intensity": 22, "raman_active": false, "kinetic_energy": "O 84%", "motion": "bends SiO₄ groups"}, {"frequency_cm-1": 407, "symmetry": "Eg", "relative_intensity": null, "raman_active": true, "kinetic_energy": "O 86%", "motion": "bends SiO₄ groups"}, {"frequency_cm-1": 416, "symmetry": "A2u (∥ c)", "relative_intensity": 5, "raman_active": false, "kinetic_energy": "O 62%, F 36%"}, {"frequency_cm-1": 436, "symmetry": "A1g", "relative_intensity": null, "raman_active": true, "kinetic_energy": "O 64%, Ca 33%"}, {"frequency_cm-1": 449, "symmetry": "Eg", "relative_intensity": null, "raman_active": true, "kinetic_energy": "O 98%", "motion": "bends SO₄ groups"}, {"frequency_cm-1": 449, "symmetry": "Eu (⊥ c)", "relative_intensity": 10, "raman_active": false, "kinetic_energy": "O 92%"}, {"frequency_cm-1": 464, "symmetry": "Eg", "relative_intensity": null, "raman_active": true, "kinetic_energy": "O 96%", "motion": "bends SiO₄ groups"}, {"frequency_cm-1": 469, "symmetry": "Eu (⊥ c)", "relative_intensity": 6, "raman_active": false, "kinetic_energy": "O 97%", "motion": "bends SO₄ groups"}, {"frequency_cm-1": 496, "symmetry": "A2u (∥ c)", "relative_intensity": 7, "raman_active": false, "kinetic_energy": "O 70%, Si 28%", "motion": "bends SiO₄ groups"}, {"frequency_cm-1": 503, "symmetry": "A1g", "relative_intensity": null, "raman_active": true, "kinetic_energy": "O 78%, Si 18%", "motion": "bends SiO₄ groups"}, {"frequency_cm-1": 514, "symmetry": "Eu (⊥ c)", "relative_intensity": 25, "raman_active": false, "kinetic_energy": "O 73%, Si 24%", "motion": "bends SiO₄ groups"}, {"frequency_cm-1": 515, "symmetry": "A1g", "relative_intensity": null, "raman_active": true, "kinetic_energy": "O 70%, Si 26%", "motion": "bends SiO₄ groups"}, {"frequency_cm-1": 521, "symmetry": "Eg", "relative_intensity": null, "raman_active": true, "kinetic_energy": "O 73%, Si 22%", "motion": "bends SiO₄ groups"}, {"frequency_cm-1": 533, "symmetry": "A2u (∥ c)", "relative_intensity": 4, "raman_active": false, "kinetic_energy": "O 72%, Si 17%", "motion": "bends SiO₄ groups"}, {"frequency_cm-1": 558, "symmetry": "Eu (⊥ c)", "relative_intensity": 8, "raman_active": false, "kinetic_energy": "O 78%, Si 19%", "motion": "bends SiO₄ groups"}, {"frequency_cm-1": 562, "symmetry": "Eg", "relative_intensity": null, "raman_active": true, "kinetic_energy": "O 80%, Si 17%", "motion": "bends SiO₄ groups"}, {"frequency_cm-1": 606, "symmetry": "Eu (⊥ c)", "relative_intensity": 9, "raman_active": false, "kinetic_energy": "O 79%, S 21%", "motion": "bends SO₄ groups"}, {"frequency_cm-1": 621, "symmetry": "Eg", "relative_intensity": null, "raman_active": true, "kinetic_energy": "O 81%, S 19%", "motion": "bends SO₄ groups"}, {"frequency_cm-1": 628, "symmetry": "A1g", "relative_intensity": null, "raman_active": true, "kinetic_energy": "O 75%, S 24%", "motion": "bends SO₄ groups"}, {"frequency_cm-1": 628, "symmetry": "A2u (∥ c)", "relative_intensity": 5, "raman_active": false, "kinetic_energy": "O 78%, S 21%", "motion": "bends SO₄ groups"}, {"frequency_cm-1": 820, "symmetry": "A1g", "relative_intensity": null, "raman_active": true, "kinetic_energy": "O 79%, Si 21%", "motion": "stretches Si–O"}, {"frequency_cm-1": 825, "symmetry": "A2u (∥ c)", "relative_intensity": 17, "raman_active": false, "kinetic_energy": "O 89%", "motion": "stretches Si–O"}, {"frequency_cm-1": 835, "symmetry": "A2u (∥ c)", "relative_intensity": 1, "raman_active": false, "kinetic_energy": "O 77%, Si 23%", "motion": "stretches Si–O"}, {"frequency_cm-1": 843, "symmetry": "A1g", "relative_intensity": null, "raman_active": true, "kinetic_energy": "O 94%", "motion": "stretches Si–O"}, {"frequency_cm-1": 865, "symmetry": "A2u (∥ c)", "relative_intensity": 28, "raman_active": false, "kinetic_energy": "O 70%, Si 29%", "motion": "stretches Si–O antisymmetrically"}, {"frequency_cm-1": 871, "symmetry": "A1g", "relative_intensity": null, "raman_active": true, "kinetic_energy": "O 81%, Si 19%", "motion": "stretches Si–O"}, {"frequency_cm-1": 882, "symmetry": "A2u (∥ c)", "relative_intensity": 28, "raman_active": false, "kinetic_energy": "O 77%, Si 22%", "motion": "stretches Si–O"}, {"frequency_cm-1": 897, "symmetry": "Eg", "relative_intensity": null, "raman_active": true, "kinetic_energy": "O 56%, Si 44%", "motion": "stretches Si–O antisymmetrically"}, {"frequency_cm-1": 912, "symmetry": "Eu (⊥ c)", "relative_intensity": 66, "raman_active": false, "kinetic_energy": "O 56%, Si 43%", "motion": "stretches Si–O antisymmetrically"}, {"frequency_cm-1": 920, "symmetry": "A1g", "relative_intensity": null, "raman_active": true, "kinetic_energy": "O 61%, Si 39%", "motion": "stretches Si–O antisymmetrically"}, {"frequency_cm-1": 951, "symmetry": "Eg", "relative_intensity": null, "raman_active": true, "kinetic_energy": "O 56%, Si 44%", "motion": "stretches Si–O antisymmetrically"}, {"frequency_cm-1": 951, "symmetry": "Eu (⊥ c)", "relative_intensity": 100, "raman_active": false, "kinetic_energy": "O 56%, Si 44%", "motion": "stretches Si–O antisymmetrically"}, {"frequency_cm-1": 976, "symmetry": "A1g", "relative_intensity": null, "raman_active": true, "kinetic_energy": "O 99%", "motion": "stretches S–O symmetrically"}, {"frequency_cm-1": 976, "symmetry": "A2u (∥ c)", "relative_intensity": 0, "raman_active": false, "kinetic_energy": "O 100%", "motion": "stretches S–O symmetrically"}, {"frequency_cm-1": 1089, "symmetry": "A1g", "relative_intensity": null, "raman_active": true, "kinetic_energy": "O 56%, S 44%", "motion": "stretches S–O antisymmetrically"}, {"frequency_cm-1": 1130, "symmetry": "Eg", "relative_intensity": null, "raman_active": true, "kinetic_energy": "O 55%, S 45%", "motion": "stretches S–O antisymmetrically"}, {"frequency_cm-1": 1136, "symmetry": "Eu (⊥ c)", "relative_intensity": 55, "raman_active": false, "kinetic_energy": "O 55%, S 44%", "motion": "stretches S–O antisymmetrically"}, {"frequency_cm-1": 1141, "symmetry": "A2u (∥ c)", "relative_intensity": 40, "raman_active": false, "kinetic_energy": "O 54%, S 45%", "motion": "stretches S–O antisymmetrically"}]}, "ground_state": {"method": "r²SCAN", "program": "dft", "energy_above_hull_meV_per_atom": 0, "magnetic_order": "none"}, "notes_on_the_results": {"notes": ["The Born charges, as means over directions and each element's atoms, are 1.33 for K, 2.33 for Ca, 2.93 for Si, 3.46 for S, −1.79 for O and −1.33 for F. A line's dipole needn't follow from the mean Born charges, since their principal values run from −3.02 to −1.04 for O."]}, "run_times": {"this_property": ["r²SCAN DFPT Γ-point phonons, permittivity and Born charges with their ground state (46 atoms, 25 k-points, further k-points of its own for the field's response): 3.0 min on 16 vCPUs (Intel Xeon)."]}}